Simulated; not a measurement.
{"property": "core-level binding energies and their shifts (XPS)", "surface": "amorphous Si₃N₄ with 4.3 F and 4.3 NH per nm²", "species": "H2O (water), after a reaction on the surface. It is split into OH (bonded to the surface's Si) and H (bonded to the surface's N). Within the adsorbate 1 O–H bond opened. Within the slab 1 Si–N bond opened.", "series": ["Core levels of the products of the adsorption of the hydrides of C, N, O and F on amorphous Si₃N₄ with 4.3 F and 4.3 NH per nm², changing the element", "Core levels of the products of the adsorption of water and the alcohols, ROH, on amorphous Si₃N₄ with 4.3 F and 4.3 NH per nm², changing the group R", "Core levels of the products of the adsorption of OHx on amorphous Si₃N₄ with 4.3 F and 4.3 NH per nm², changing the number of H", "Core levels of the products of the adsorption of oxidants on amorphous Si₃N₄ with 4.3 F and 4.3 NH per nm², changing the oxidant"], "slab": "The slab was cut from a glass that learned NEP potentials quenched from the melt, and that r²SCAN+rVV10 relaxed to zero stress. Its lower part is held, and the cut bonds there are capped with H. The learned PET-MAD-S 1.6 annealed both the glass and the slab's top, and r²SCAN+rVV10 then chose among several forms. Here its cell has 31 Si, 41 N, 20 H, 5 F and O in all, on 1.16 nm², which makes 0.86 of the added species per nm². This is one patch of 1.2 nm² of one glass, whose sites differ from each other and from other patches'. Its top has tetrahedra that share an edge, which may be unusually reactive. The clean face is metastable, as a rearranged form of a slab of 95 atoms lies about 1.7 eV lower in r²SCAN+rVV10.", "definition": "A binding energy is the energy that takes one electron out of that atom's core shell, with the other electrons relaxed and the nuclei held, as in the main line of an X-ray photoelectron spectrum (XPS). It counts from the clean face's vacuum level, with the substrate's own lines held where they are on the clean face, as spectra are aligned in practice. A measured spectrum counts from the sample's Fermi level, and so lies several eV lower, so it's the distances between the lines here, the substrate's included, that compare with one. A shift is this line less the other, so that a positive one is a higher binding energy. Its initial-state part is the change in the depth of the shell's Kohn–Sham level without a hole, and its final-state part is the rest, which is negative where the hole is better screened. Satellites, multiplets and vibrations are left out.", "method": "Plane-wave PAW DFT in VASP 6.6.1, in r²SCAN, HSE06 and PBEsol, all on that one structure, with a cutoff of 450 eV, real-space projectors, Gaussian smearing of 0.05 eV, the Γ point, and the Coulomb kernel cut off across the vacuum. The PAW files are Si_GW, N_GW, H, F and O. Each energy is the difference of two self-consistent total energies, with and without the hole (ΔSCF). The hole is spherical and has no spin, and the rest of the core is frozen. The runs have no spin. The electron leaves the slab. Our own classical correction turns the thin slab, with a hole in every cell, into a thick solid with one hole. It treats the hole as a charge in a layered dielectric (after Komsa and Pasquarello, Phys. Rev. Lett. 110, 095505, 2013), whose permittivity is the slab's own answer to a field in r²SCAN. With a hole the bands' fillings are held, with few or no empty bands, so VASP's warnings of too few bands and of their order are expected. The energy is minimised until a step gains under 3 meV, or for at most 16 steps (twice, if those still gain over 30), in PBEsol from the ground state's orbitals, and then in each other functional from the last one's. That aims at the state which grows out of the ground state, though where the hole pulls an empty level down, electrons can drift into it. Charges are Bader's, from critic2, and count the hole's own. They're only a rough guide to a shift, since a hole makes its atom's basin swell, and the border between two atoms of one element moves easily. So a species' gain of Bader electrons overstates what the hole draws from the slab, most of all where its atom is bonded to the surface. A bond here is a distance within about 0.4 Å of the sum of two covalent radii.", "scale": "The calculation gives only differences, so each functional is made to match one measured line of each element, which no shift depends on: O 1s at 539.9 eV in H2O gas (as given by Ozaki et al., 2016); Si 2p3/2 at 107.1 eV in SiH4 gas (our estimate from the 107.3 eV that Ozaki et al., 2016 give for Si 2p, which we take for the doublet's centre); N 1s at 405.52 eV in NH3 gas (as given by Jana and Herbert, 2023).", "known_errors": "Our lab check was on OH, water and small molecules on oxides, half of them on TiO₂. r²SCAN missed 14 measured shifts between two lines of one element in one sample by 0.30 eV on average, or 11% of their mean size (HSE06 by 0.31 eV and PBEsol by 0.29 eV), and by 1.1 at most, and had the right sign in 14 of the 14 of 0.2 eV or more. It missed 4 distances between lines of unlike elements by 0.34 eV on average, or 0.16% (HSE06 by 0.26 eV and PBEsol by 0.53 eV), and by 0.5 at most. That met our own marks. It had no case like this one, with such a species on this sort of substrate, so these values' errors may be larger. On the molecules by which we chose the PAW files, r²SCAN's shifts differed on average from those of all-electron PySCF, whose whole core relaxes, by 0.03 eV for O (2%; 8 molecules; 0.05 eV in the final-state part alone), 0.18 eV for Si (7%; 6 molecules; 0.11 eV in the final-state part alone) and 0.04 eV for N (1%; 8 molecules; 0.02 eV in the final-state part alone). In tests on a few insulators and semiconductors, a line moved by 0.03 eV on average and 0.16 at most with the holes twice as far apart, at the same coverage (21 holes, in PBEsol); by 0.03 eV on average and 0.10 at most with a thicker slab (9 holes, in PBEsol); by 0.01 eV on average and 0.08 at most with a finer k-mesh (15 holes, in PBEsol); by 0.03 eV on average and 0.13 at most with a cutoff of 600 eV and exact projectors (9 holes, in r²SCAN). Between our thin slabs of one compound, the distance of the substrate's own lines from each other varies by up to about 0.4 eV (0.7 in SrTiO₃). No shift of a surface species from a free molecule was checked against measurements, and such a one also has the error of the face's vacuum level. The lines are for this coverage, and include the field of the species in the other cells. In three PBEsol tests outside metals, a quarter of the coverage moved a line by 0.14 to 0.37 eV, or 14 to 27% of the species' change to the vacuum level. A line also depends on its structure: bonds 0.02 Å shorter moved one molecule's Hf 4f by 0.22 eV.", "substrate": {"about": "Its own lines are of a hole on one atom near the clean slab's middle, which is only 5 Å under its outermost atoms, moved by their initial-state shifts to the mean of that element's atoms there.", "binding_energy_eV": {"Si 2p3/2": {"r²SCAN": 107.01, "HSE06": 107.09, "PBEsol": 106.86}, "N 1s": {"r²SCAN": 402.81, "HSE06": 402.91, "PBEsol": 402.93}}, "standard_deviation_of_those_atoms'_levels_in_r²SCAN_eV": {"Si": 0.25, "N": 0.38}, "electronic_permittivity_in_the_slab's_middle_in_r²SCAN": 4.0, "change_of_the_vacuum_level_from_the_clean_face's_in_r²SCAN_eV": -0.47}, "lines": [{"line": "O 1s", "atom": "O1", "which_is": "O in OH, bonded to H, and to Si of the surface", "atoms_like_it_with_itself": 1, "bond_lengths_ang": {"H": [0.96], "surface Si": [1.63]}, "hydrogen_bonds": ["accepted from N, 2.04 Å from the H"], "height_over_the_clean_face's_outermost_heavy_atom_ang": 0.0, "binding_energy_eV": {"r²SCAN": 538.64, "HSE06": 538.64, "PBEsol": 538.6}, "shifts": [{"from": "free H2O's O bonded to 2 H", "eV": {"r²SCAN": -1.26, "HSE06": -1.26, "PBEsol": -1.3}, "initial-state_part_in_r²SCAN_eV": 1.02, "final-state_part_in_r²SCAN_eV": -2.28}], "in_r²SCAN": {"bader_charge_without_and_with_the_hole_e": [-1.46, null], "species'_gain_of_bader_electrons_with_the_hole": 0.19, "correction_for_the_hole's_images_already_included_eV": 2.49}}, {"line": "Si 2p3/2", "atom": "Si2", "which_is": "surface Si bonded to F and 2 N, and to O of the species", "atoms_like_it_with_itself": 1, "bond_lengths_ang": {"F": [1.59], "N": [1.74, 1.74], "species O": [1.63]}, "height_over_the_clean_face's_outermost_heavy_atom_ang": -0.7, "binding_energy_eV": {"r²SCAN": 108.26, "HSE06": 108.33, "PBEsol": 108.03}, "shifts": [{"from": "the substrate's own line", "eV": {"r²SCAN": 1.24, "HSE06": 1.24, "PBEsol": 1.17}, "initial-state_part_in_r²SCAN_eV": 0.56, "final-state_part_in_r²SCAN_eV": 0.68}], "in_r²SCAN": {"bader_charge_without_and_with_the_hole_e": [3.16, 3.25], "correction_for_the_hole's_images_already_included_eV": 2.34}}, {"line": "N 1s", "atom": "N3", "which_is": "surface N bonded to H and 2 Si", "atoms_like_it_with_itself": 1, "bond_lengths_ang": {"H": [1.01], "Si": [1.69, 1.71]}, "hydrogen_bonds": ["donated to O, 2.04 Å from the H"], "height_over_the_clean_face's_outermost_heavy_atom_ang": -2.5, "binding_energy_eV": {"r²SCAN": 402.91, "HSE06": 402.96, "PBEsol": 402.97}, "shifts": [{"from": "the substrate's own line", "eV": {"r²SCAN": 0.09, "HSE06": 0.06, "PBEsol": 0.03}, "initial-state_part_in_r²SCAN_eV": -0.31, "final-state_part_in_r²SCAN_eV": 0.4}], "in_r²SCAN": {"bader_charge_without_and_with_the_hole_e": [-2.01, -1.59], "correction_for_the_hole's_images_already_included_eV": 2.13}}], "agreement_of_the_functionals": {"shifts_whose_sign_they_agree_on": 2, "shifts_whose_sign_they_disagree_on": 0, "other_shifts_within_0.1_eV_of_zero_in_one_or_more": 1, "their_mean_span": "0.06 eV, or 7% of the shifts' mean size"}, "clean_face's_top_atoms'_binding_energies_in_r²SCAN_eV": ["N bonded to H and 2 Si, 1.8 Å deep: 403.38", "Si bonded to F and 3 N, 2.2 Å deep: 107.42", "Si bonded to F and 3 N, 1.5 Å deep: 107.99", "Si bonded to 4 N, 3.0 Å deep: 107.02", "N bonded to 3 Si, 3.1 Å deep: 402.11", "N bonded to 3 Si, 2.1 Å deep: 403.18"], "structure": {"about": "In Å, with z along the outward normal. The atoms with lines are numbered, and the rest of the species and the slab's nearest atoms follow.", "cell_ang": [[10.728, 0.0, 0.0], [0.593, 10.854, 0.0], [0.0, 0.0, 20.0]], "atoms": ["O1 0.00 0.00 0.00", "Si2 1.47 -0.08 -0.70", "N3 -1.34 -0.16 -2.48", "H -0.07 -0.25 0.92", "H -1.21 -0.53 -1.55", "F 2.55 0.33 0.39", "Si -2.17 1.31 -2.44", "Si -0.99 -1.27 -3.73", "N 1.55 1.09 -1.99", "N 1.89 -1.69 -1.19", "F -2.57 1.61 -0.92", "N -0.36 -2.61 -2.89", "N -0.96 2.56 -2.82", "N -0.22 -0.41 -5.05", "N -2.41 -1.98 -4.33", "N -3.80 0.99 -3.21", "Si 2.94 0.88 -3.03", "Si 3.16 -1.77 -2.42", "N -4.11 -1.16 -1.76", "Si -3.62 -2.09 -3.11", "N 4.04 -0.31 -2.47", "Si 0.86 -2.99 -1.72", "Si 0.69 2.60 -2.25", "F 0.62 3.27 -0.80", "H -4.05 -1.61 -0.86"]}, "run_times": ["the ground state of a slab in VASP, in PBEsol and then r²SCAN and then HSE06, with its answer to a field (98 atoms): 506 s on 16 vCPUs (AMD EPYC).", "a core hole of a slab in VASP, in PBEsol and then r²SCAN and then HSE06, 3 runs (98 atoms): 361 to 413 s each on 16 vCPUs (AMD EPYC, Intel Xeon)."]}